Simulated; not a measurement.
{"formula": "Eu3IrO7", "space_group": "Cmcm", "property": "orbital make-up of the electronic states", "method": {"name": "r²SCAN, with Löwdin's projections of the states", "program": "our DFT code", "known_error": "In our tests on 61 crystals, our DFT code and VASP agreed within 0.05 eV on a centre and 1 point on a share nine times in ten, but another choice of orbitals often changes a share by 10 to 60% of itself, and typically moves a centre by 0.1 eV, or by 0.3 for an early metal's d and 0.7 for a metal's p."}, "notes": ["Our DFT code projects the states on free atoms' orbitals, made orthogonal by Löwdin's method, and our own script averages over energy, so counts and shares are approximate.", "A shell's centre is the mean energy of the middle 80% of its filled states, over all its element's atoms, and its marks are the means around their 10% and 90% points. Its count includes its share of the bonds, so a formally empty shell has one too.", "What a shell has below the lowest energy that is counted, as in the 2s bands of N, O and F, is left out, so its count can be short.", "Energies are from the Fermi level, and states are counted down to −12 eV. A shell may have gaps between its marks, so its centre is a mean and needn't be a level. Weight in a distant band can pull a mark far out, and the centre too.", "Densities of states are of both spins, and are converged to about 5%, except beside narrow peaks and in dips. Those at the Fermi level are averaged over about 0.1 eV, so beside a steep edge they take in its tail.", "The rest of the states lies in shells that aren't named, such as most elements' outer s, or in no orbital, as between the atoms. Most metals' empty p shells aren't projected on, so their neighbours' counts and shares take in part of that weight.", "The d shell of Eu is wide enough to take in part of the neighbours' states, so its weight in the filled states and at the Fermi level can be too high.", "These states are calculated without spin–orbit coupling, which would split Eu 4f and Ir 5d.", "The remaining notes are on the crystal's structure and ground state.", "r²SCAN can make the volume of a compound of divalent Eu 5% too small. It also binds trivalent Eu too weakly, by about 0.6 eV for each Eu atom beyond its usual error, in our test against measurement.", "The magnetic orders were compared without spin–orbit coupling, which is strong on Ir, and can change which is lowest.", "r²SCAN can give a metal moments that are too large, or that the real one lacks, and can choose the wrong order."], "caution": "The crystal's structure or ground state is in some doubt; see the notes after the results.", "structure": {"cell": {"a": 10.791, "b": 7.303, "c": 7.442}, "sites": [["Eu", "4a", 0, 0, 0], ["Eu", "8g", 0.2259, 0.3013, 0.25], ["Ir", "4b", 0, 0.5, 0], ["O", "4c", 0, 0.4064, 0.25], ["O", "8g", 0.1316, 0.0276, 0.25], ["O", "16h", 0.1263, 0.3146, 0.5414]], "relaxed_in": "r²SCAN", "starting_structure": "a calculated one from the Materials Project"}, "values": {"filled_shells": {"Eu 5d": {"electrons_per_atom": 1.1, "centre_eV": -3.64, "lower_mark_eV": -6.0, "upper_mark_eV": -1.8}, "Eu 4f": {"electrons_per_atom": 6.3, "centre_eV": -1.14, "lower_mark_eV": -2.2, "upper_mark_eV": -0.6}, "Ir 5d": {"electrons_per_atom": 6.3, "centre_eV": -4.64, "lower_mark_eV": -7.0, "upper_mark_eV": -0.6}, "O 2p": {"electrons_per_atom": 4.8, "centre_eV": -3.35, "lower_mark_eV": -6.1, "upper_mark_eV": -1.6}}, "states_at_the_fermi_level_per_eV_per_atom": 0.59, "mean_states_per_eV_per_atom_in_ranges_from_the_fermi_level": {"−1.5 to 0 eV": 1.17, "−0.3 to 0 eV": 0.33, "0 to 0.3 eV": 0.71, "0 to 1.5 eV": 0.3}, "shares_at_the_fermi_level_percent": {"Eu 4f": 64, "O 2p": 19, "Ir 5d": 13, "Eu 5d": 2, "the rest": 2}, "states_at_the_fermi_level_per_eV_per_atom_of_its_element": {"Eu 5d": 0.047, "Eu 4f": 1.38, "Ir 5d": 0.83, "O 2p": 0.17}}, "ground_state": {"method": "r²SCAN", "program": "our DFT code", "energy_above_hull_meV_per_atom": 0, "magnetic_order": "ferrimagnetic"}, "notes_on_the_results": {"notes": ["Within 1.5 eV of the Fermi level the density of states, per eV and atom and averaged over about 0.1 eV, is highest (2.92) at −0.80 eV. It stays above half of that from −1.03 to −0.63 eV. Within 1.5 eV of the Fermi level it is lowest (0.000) at the upper end of that range.", "The remaining notes are on the crystal's structure and ground state.", "Its Eu has a moment of about 6 μB, which marks it as trivalent, or nearly so. The real trivalent ion has no moment in its ground state, since its orbital moment, which is left out here, cancels its spin. r²SCAN also puts its one empty majority-spin 4f level at or just above the Fermi level, which closes any real gap or makes it far too narrow.", "r²SCAN puts europium's filled 4f states too high, which often closes a gap, and then makes its magnetic order unreliable. In that functional the crystal's electrons nearly fill whole bands, so the real one may well be a semiconductor."]}, "run_times": {"this_property": ["Our DFT code, r²SCAN single point with density of states (22 atoms, 180 k-points, 1,089-point k-mesh for the density of states, spin-polarised): 3.1 min on 16 vCPUs (AMD EPYC)."]}}